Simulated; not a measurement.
{"formula": "MnSnO4", "space_group": "I4_1md", "property": "effective masses", "method": {"name": "r²SCAN+U without spin–orbit coupling or phonons, as the bare bands' conductivity masses, averaged over each edge's carriers at 300 K", "program": "The DFT code and BoltzTraP2 26.3.1", "known_error": "We have no test on magnets, whose masses depend strongly on the functional and the U."}, "notes": ["A carrier's mass is the harmonic mean over directions.", "The distance to the next band is the least at one k-point, among the states within 0.1 eV of the edge.", "The masses are averaged over magnetic domains.", "The moments are held in their order, which a real crystal may have lost at 300 K. Another order, even of nearly the same energy, can halve or double a heavy mass.", "These masses can depend strongly on the U, and with the same U two codes differed by a quarter in one of our tests. Real carriers in such a crystal may hop as small polarons, which are left out.", "The remaining notes are on the crystal's structure and ground state.", "In our tests on oxides, the gap in r²SCAN with a U missed measured ones by 0.5 eV on average, and was about as often too wide as too narrow.", "r²SCAN+U can choose the wrong magnetic order, or give one to a crystal that really has none."], "caution": "Some of these results are doubtful; see the notes after them.", "structure": {"cell": {"a": 6.478, "c": 6.119}, "sites": [["Mn", "4a", 0, 0, 0], ["Sn", "4a", 0, 0, 0.4963], ["O", "8b", 0, 0.303, 0.0107], ["O", "8b", 0, 0.3102, 0.4804]], "relaxed_in": "r²SCAN+U (U = 1.7 eV on Mn)", "starting_structure": "a calculated one from the Alexandria database"}, "values": {"electron_mass_mₑ": 1.1, "electron_masses_by_direction_mₑ": {"in the ab plane": 0.73, "along c": 8.4}, "electron_density_of_states_mass_mₑ": 2.8, "effective_density_of_conduction_states_at_300_K_per_cm3": 1.2e+20, "distance_to_the_next_conduction_band_of_its_spin_eV": 0.17, "hole_mass_mₑ": 1.7, "hole_masses_by_direction_mₑ": {"in the ab plane": 1.6, "along c": 1.9}, "hole_density_of_states_mass_mₑ": 1.6, "effective_density_of_valence_states_at_300_K_per_cm3": 5.2e+19, "distance_to_the_next_valence_band_of_its_spin_eV": 0.29}, "ground_state": {"method": "r²SCAN+U", "program": "dft", "energy_above_hull_meV_per_atom": 65, "magnetic_order": "antiferromagnetic"}, "notes_on_the_results": {"notes": ["The gap of these bands, 1.26 eV, is well under HSE06's, 2.40, but HSE06 can overstate the gaps of such compounds, so either may be the nearer.", "The magnetic cell is twice as large as the crystal's primitive cell. That folds the bands, so the next band can be the same one, brought from another wavevector.", "The remaining notes are on the crystal's structure and ground state.", "The crystal lies 65 meV per atom above another structure of this formula, one from our own calculations in space group Pbcn."]}, "run_times": {"this_property": ["r²SCAN+U single point with band energies, 7 runs (24 atoms, 180 k-points, spin-polarised): from 34 s (bands at 1 k-point) to 2.4 min (bands at 320 k-points) on 16 vCPUs (AMD EPYC), summing to 11 min.", "BoltzTraP2, band interpolation and Boltzmann transport (24 atoms, 8 bands, 617 irreducible k-points): 37 s on 4 vCPUs (Intel Xeon).", "Together these used 3.0 vCPU-hours."]}}